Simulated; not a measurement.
{"formula": "In2AsP", "space_group": "P-4m2", "property": "point defect", "of": {"defect": "P on In's site"}, "method": {"name": "HSE06 supercell at one k-point, with the atoms held where r²SCAN+rVV10 left them after a search in PBEsol, and corrected for its size", "program": "VASP 6.6.1, with our DFT code for the band gap and the permittivities, our DFT code for the step to the valence-band top, and pydefect 0.10.1 for the correction", "known_error": "This sort of defect wasn't checked systematically, but donors' levels deeper than 0.1 eV were 0.3 eV from measured ones on average, and anion vacancies' 0.5 eV. Any check of this hybrid's levels against measurement, here or in the notes, used r²SCAN's step from the supercell's highest filled level to the valence-band top. None was repeated with the hybrid's own step, which is used here. That step is calculated in our DFT code, and is taken to be the same in VASP."}, "notes": ["Charges from +2 to −2 were calculated, in a supercell of 48 atoms whose images lie 11.2 Å apart. There, at one mean-value k-point, away from Γ, VASP relaxed 18 defect structures with PBEsol, and then, with r²SCAN+rVV10, the best at each charge that the defect held. A relaxation stops, often at its first step in the second functional, once it is predicted to gain under 4 meV more in the first or 8 meV in the second, and that gain is counted. One that runs out of steps may have up to 50 meV left. The size correction (after Kumagai and Oba) uses a static permittivity of 13.9 to 14.0 by axis.", "Only the nearest neighbours are listed, so longer bonds may be left out."], "caution": "Some of these results are doubtful; see the notes after them.", "values": {"host_band_gap_eV": 0.88, "stable_charges": [2, 1, 0], "transition_levels": [{"charges": "+2/+1", "above_valence_band_eV": 0.75, "below_conduction_band_eV": 0.13}, {"charges": "+1/0", "above_valence_band_eV": 0.88, "below_conduction_band_eV": 0.0}]}, "structure": {"cell": {"a": 4.231, "c": 5.98}, "sites": [["In", "2g", 0, 0.5, 0.2578], ["As", "1a", 0, 0, 0], ["P", "1c", 0.5, 0.5, 0.5]], "relaxed_in": "r²SCAN+rVV10", "starting_structure": "a calculated one from the Materials Project"}, "ground_state": {"method": "r²SCAN+rVV10", "program": "our DFT code", "energy_above_hull_meV_per_atom": 5, "magnetic_order": "none"}, "notes_on_the_results": {"notes": ["VASP then ran HSE06 on three of the defect's structures and on the perfect cell, with the atoms held. Those are the states that were stable in r²SCAN or might become so, and the hybrid hasn't tested any other charge. The valence-band top is the perfect cell's highest level, moved by HSE06's own step from its k-point to the true top, and the gap of 0.9 eV is HSE06's by our DFT code. The step from the perfect cell's highest filled level to the valence-band top is 0.16 eV, by two HSE06 runs in our DFT code on r²SCAN+rVV10's structures: the perfect supercell at its one k-point, and the crystal's own cell on a k-mesh. Having only one k-point shifts that level, usually downwards through the exact exchange, and counting the step from it cancels that error.", "As the Fermi level rises through the gap, the defect's charge goes from +2 to +1, then 0. (+2/+1) lies 0.75 eV above the valence-band top and 0.13 eV below the conduction-band bottom. (+1/0) lies 0.88 eV above the valence-band top and 0.00 eV below the conduction-band bottom. No negative state was found to be stable in the gap.", "Counting from the valence-band top, the study from r²SCAN+rVV10's energies, in the same gap, has (+2/+1) at 0.63 eV; (+1/0) at 0.81 eV.", "At a charge of +2, it has 2 P at 2.25 Å and 2 As at 2.38 Å, where In had 2 P at 2.56 Å and 2 As at 2.62 Å. At a charge of +1, with one unpaired electron and 61% of the atoms' spin on two As and two P, it has 2 P at 2.30 Å and 2 As at 2.46 Å, where In had 2 P at 2.56 Å and 2 As at 2.62 Å. At a charge of 0, it has 2 P at 2.25 Å and 1 As at 2.39 Å, where In had 2 P at 2.56 Å and 2 As at 2.62 Å (of which 1 As is now 3.61 Å away), and lies 1.3 Å off the site.", "The charge +1 is stable by only 0.07 eV, which is within this method's error, so it may not be stable at all.", "Another form of this crystal is 3 meV per atom lower, so this one may be unstable to a distortion that this supercell can't hold.", "The remaining notes are on the crystal's structure and ground state.", "At its size, the gap in r²SCAN+rVV10 is typically 20 to 40% too narrow, by our tests, and can be under half the real one."]}, "run_times": {"this_property": ["Our DFT code, r²SCAN single point, 2 runs (4 atoms): 4 s (96 k-points) and 6 s (392 k-points) on 4 vCPUs (AMD EPYC).", "Our DFT code, r²SCAN single point with band energies, 3 runs (4 atoms): from 6 s (216 k-points, bands at 3 k-points) to 10 s (216 k-points, bands at 123 k-points) on 4 vCPUs (AMD EPYC), summing to 22 s.", "Our DFT code, HSE06 single point (4 atoms, 245 k-points): 21 s on 16 vCPUs (AMD EPYC).", "Our DFT code, r²SCAN DFPT Γ-point phonons, permittivity and Born charges with their ground state (4 atoms, 392 k-points, further k-points of its own for the field's response): 32 s on 16 vCPUs (AMD EPYC).", "pydefect, finite-size charge corrections, 25 runs: 2 to 4 s each on 4 vCPUs (AMD EPYC), summing to 57 s.", "Our DFT code, HSE06 single point of the perfect supercell for the step to the valence-band top (48 atoms, 1 k-point): 8 s on 16 vCPUs (Intel Xeon).", "Our DFT code, HSE06 single point with band edges for the step to the valence-band top (4 atoms, 180 k-points): 4 s on 16 vCPUs (Intel Xeon).", "Its runs, timed or not, include those on the perfect crystal, and the semilocal search for the defect's structures."]}}